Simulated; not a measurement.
{"formula": "WMo2S6", "space_group": "P-6m2", "property": "phonon spectrum", "method": {"name": "harmonic phonons by finite displacements in r²SCAN+rVV10", "program": "Our DFT code for the forces and phonopy 4.13 for the interpolation, with our own scripts for the force constants and sums", "known_error": "In our tests of r²SCAN, 11 of 136 crystals with a measured structure had an imaginary mode, and in 7 crystals whose lowest mode was at 20i to 73i cm⁻¹, VASP's lay within 9 cm⁻¹ of it."}, "notes": ["The force constants are from frozen waves at 8 distinct wavevectors, on a superlattice that is at least 10 Å across.", "The LO–TO splitting is from Born charges and ε∞ found by perturbation theory in our DFT code with r²SCAN.", "The zone's boundary is listed only where a wave doubles the cell.", "The dispersion's lines are in the reciprocal axes of the conventional cell, and run from Γ up to the wave that doubles the primitive cell. A point with * is interpolated, which is least sure for the lowest branches, and can make a real mode imaginary. At ζ = 0 the longitudinal modes have their shift for that direction.", "A negative frequency is an imaginary one.", "The values leave out spin–orbit coupling."], "caution": "Some of these results are doubtful; see the notes after them.", "structure": {"cell": {"a": 3.171, "c": 19.269}, "sites": [["W", "1a", 0, 0, 0], ["Mo", "2h", "1/3", "2/3", 0.3234], ["S", "2g", 0, 0, 0.2427], ["S", "2g", 0, 0, 0.4042], ["S", "2h", "1/3", "2/3", 0.0811]], "relaxed_in": "r²SCAN+rVV10", "starting_structure": "a calculated one from the Alexandria database"}, "values": {"has_imaginary_modes": true, "most_imaginary_frequency_cm-1": -12, "most_imaginary_at": "A", "highest_frequency_cm-1": 473, "optical_frequencies_at_gamma_cm-1": [5, 5, 23, 23, 41, 41, 285, 285, 286, 286, 297, 297, 356, 356, 384, 384, 385, 385, 411, 413, 424, 440, 472, 473], "frequencies_at_zone_boundary_cm-1": {"A": [-12, -12, 15, 15, 20, 22, 22, 27, 47, 285, 285, 285, 285, 297, 297, 356, 356, 384, 384, 385, 385, 411, 413, 424, 440, 472, 473], "M": [133, 147, 158, 159, 177, 177, 179, 236, 238, 308, 309, 325, 332, 337, 343, 349, 361, 362, 365, 366, 375, 376, 388, 389, 409, 410, 411], "L": [133, 147, 158, 159, 177, 177, 179, 236, 238, 308, 309, 325, 332, 336, 343, 349, 361, 362, 365, 366, 375, 376, 388, 389, 409, 410, 411]}, "dispersion_cm-1": {"(ζ, 0, 0)": {"ζ = 0": [0, 0, 0, 5, 5, 23, 23, 41, 41, 285, 285, 286, 286, 297, 297, 356, 356, 384, 384, 385, 386, 411, 413, 424, 440, 472, 473], "ζ = 1/4*": [83, 93, 98, 102, 118, 120, 143, 179, 180, 297, 297, 312, 327, 329, 339, 350, 358, 361, 362, 377, 377, 397, 414, 414, 418, 425, 426], "ζ = 1/2": [133, 147, 158, 159, 177, 177, 179, 236, 238, 308, 309, 325, 332, 337, 343, 349, 361, 362, 365, 366, 375, 376, 388, 389, 409, 410, 411]}, "(ζ, ζ, 0)": {"ζ = 0": [0, 0, 0, 5, 5, 23, 23, 41, 41, 285, 285, 286, 286, 297, 297, 356, 356, 384, 384, 385, 386, 411, 413, 424, 440, 472, 473], "ζ = 1/3": [145, 154, 186, 186, 188, 188, 189, 240, 240, 319, 324, 337, 341, 342, 344, 344, 356, 358, 362, 365, 371, 371, 381, 382, 393, 397, 397], "ζ = 1/2": [133, 147, 158, 159, 177, 177, 179, 236, 238, 308, 309, 325, 332, 337, 343, 349, 361, 362, 365, 366, 375, 376, 388, 389, 409, 410, 411]}, "(0, 0, ζ)": {"ζ = 0": [0, 0, 0, 5, 5, 23, 23, 41, 41, 285, 285, 286, 286, 297, 297, 356, 356, 384, 384, 385, 385, 411, 413, 424, 440, 472, 473], "ζ = 1/4*": [-10, -10, 12, 12, 12, 23, 23, 34, 46, 285, 285, 285, 285, 297, 297, 356, 356, 384, 384, 385, 385, 411, 413, 424, 440, 472, 473], "ζ = 1/2": [-12, -12, 15, 15, 20, 22, 22, 27, 47, 285, 285, 285, 285, 297, 297, 356, 356, 384, 384, 385, 385, 411, 413, 424, 440, 472, 473]}}, "density_of_states": {"bin_width_cm-1": 25, "percent_of_modes": [0, 1, 2, 2, 4, 7, 7, 5, 2, 3, 0, 3, 8, 12, 18, 11, 12, 1, 1], "percent_imaginary": "<0.1"}, "mean_frequency_cm-1": null, "zero_point_energy_meV_per_atom": null, "vibrational_entropy_J_per_K_mol_atoms": null, "isochoric_heat_capacity_J_per_K_mol_atoms": null}, "ground_state": {"method": "r²SCAN+rVV10", "program": "our DFT code", "energy_above_hull_meV_per_atom": 8, "magnetic_order": "none"}, "notes_on_the_results": {"notes": ["There are imaginary modes at 1 of the 8 wavevectors that were calculated. The lowest calculated mode is 12i cm⁻¹ at A. It has 44% of its kinetic energy on Mo, 36% on S and 20% on W, and moves the atoms mostly perpendicular to c. So the crystal would probably distort at 0 K, unless zero-point motion prevents it. Heat can make such a structure stable, which harmonic phonons can't show.", "The optical frequencies at Γ are without the shift of the longitudinal modes, which takes none above the highest.", "The sums over the modes don't count as values, since they need every mode to be real. With every imaginary mode taken as a real one of the same size, the sums over the zone give a mean frequency of 292 cm⁻¹, a zero-point energy of 54.3 meV per atom, and at 298 K an entropy of 21.3 and a heat capacity of 20.9 J/(K·mol of atoms). The lowest gap in the spectrum runs from 240 to 285 cm⁻¹.", "The remaining notes are on the crystal's structure and ground state.", "At its size, the gap in r²SCAN+rVV10 is typically 20 to 40% too narrow, by our tests, and can be under half the real one."]}, "run_times": {"this_property": ["Our DFT code, r²SCAN+rVV10 single point (9 atoms, 216 k-points): 10 s on 4 vCPUs (AMD EPYC).", "Our DFT code, r²SCAN+rVV10 single point, 56 runs: from 9 s (9 atoms, 216 k-points) to 70 s (54 atoms, 36 k-points) on 16 vCPUs (AMD EPYC), summing to 25 min.", "Our DFT code, r²SCAN DFPT permittivity and Born charges with their ground state (9 atoms, 162 k-points, further k-points of its own for the field's response): 18 s on 16 vCPUs (AMD EPYC).", "phonopy, phonon spectrum and thermal properties from given force constants (9 atoms): 2 s on 4 vCPUs (AMD EPYC).", "phonopy, phonon density of states from given force constants (9 atoms): 2 s on 4 vCPUs (AMD EPYC).", "phonopy, phonon dispersion from given force constants (9 atoms): 1 s on 4 vCPUs (AMD EPYC).", "Together these used 6.9 vCPU-hours."]}}